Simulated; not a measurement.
{"formula": "NaNpH2Cl8", "space_group": "P-1", "property": "magnetic ordering temperature, exchange couplings and magnons", "method": {"name": "r²SCAN+rVV10 fit to collinear orders' energies, with a classical Monte Carlo", "program": "The DFT code and UppASD 6.0.2", "known_error": "Our tests had too few crystals with such spins to give its error."}, "notes": ["These values belong to the calculated collinear order, which may well not be the real one, and another order would have others.", "The couplings are from the energies of collinear orders, with the relaxed crystal held. 14 runs were made, in cells of up to 24 atoms. The k-meshes have 16 to 27 points.", "The Curie–Weiss temperature is much rougher than an ordering temperature, and can have the wrong sign where couplings compete.", "With the same couplings, quantum spins S would have mean-field and Curie–Weiss temperatures (S + 1)/S times as large as these classical ones.", "The remaining notes are on the crystal's structure and ground state.", "The crystal's structure is within 0.1 Å of space group C2/m.", "A partly filled 5f shell has several states in r²SCAN, and a calculation can end in one that is up to 0.1 eV per atom above the lowest, with another gap and another ranking of the magnetic orders.", "The ground state's moments on neptunium are the spins alone, without the orbital moments that spin–orbit coupling brings. The real moments on neptunium, and their order, may be quite different, or they may vanish.", "r²SCAN puts the filled 5f levels of neptunium too high and the empty ones too low, so the real gap may be much wider than r²SCAN's, as it was by 1.5 to 2 eV in our tests of three dioxides.", "With spin–orbit coupling a gap in r²SCAN+rVV10 is usually too narrow, so it needn't be nearer the real one than the gap without.", "r²SCAN+rVV10 can choose the wrong magnetic order, or give one to a crystal that really has none."], "caution": "Some of these results are doubtful; see the notes after them.", "values": {"curie_temperature_K": null}, "structure": {"cell": {"a": 6.292, "b": 6.329, "c": 7.856, "alpha": 89.39, "beta": 89.36, "gamma": 73.65}, "sites": [["Na", "1a", 0, 0, 0], ["Np", "1b", 0, 0, 0.5], ["H", "2i", 0.2852, 0.2834, 0.1767], ["Cl", "2i", 0.2345, 0.7631, 0.2709], ["Cl", "2i", 0.2346, 0.7627, 0.729], ["Cl", "2i", 0.2462, 0.2474, 0.4913], ["Cl", "2i", 0.28, 0.2775, 0.0121]], "relaxed_in": "r²SCAN+rVV10", "starting_structure": "a calculated one from the Alexandria database"}, "ground_state": {"method": "r²SCAN+rVV10", "program": "dft", "energy_above_hull_meV_per_atom": 15, "magnetic_order": "ferromagnetic", "kind_of_order_is_decided_in_this_method": false}, "notes_on_the_results": {"notes": ["The fit is too poor for any of the figures below to be given as a value. Such a misfit comes from couplings of more than two spins, from orbitals that are filled differently in different orders, or from longer couplings than could be fitted.", "They are fitted to E = −Σ J e·e over pairs of unit vectors, so a positive J favours parallel spins. There are 4 couplings, out to 7.9 Å, which take in those of longer bonds. Of the couplings, 3 are too small to tell from none, and taken as none. The fit misses the energies by 1.2 meV per spin, where those energies span 5.1 meV per spin. The spins are Np 2.0 μB, by the orders' net moments. Spin–orbit coupling is left out, and the functional describes the f moments of Np badly, so what follows may be far from the truth.", "The chief couplings in meV, each with the first atom's number of such neighbours: Np–Np +0.67 (2 at 7.86 Å).", "All of one atom's couplings add up to: Np +1.34 meV.", "In the model this order is stable against every small turn, so no spiral, canting or other order lies lower.", "In a classical Monte Carlo (UppASD) it orders at 0.16 K, against 5.2 K in mean field. Its couplings of over a twentieth of the strongest join the spins only into chains. The Monte Carlo's figure then rests on what little holds the order together, and on the shape of the sample that was simulated, so it isn't given as a value. Whether and where the real crystal orders would also depend on quantum fluctuations and on the anisotropy, which is left out. The Curie–Weiss temperature is +5.2 K for these classical spins.", "Magnons, by UppASD's linear spin-wave theory without anisotropy: their band is 2.7 meV wide, and some spins twist almost freely, at least in one direction, so no stiffness is given for the long waves.", "The remaining notes are on the crystal's structure and ground state.", "The crystal's relaxation moved far from the starting structure.", "The magnetic order is undecided, since the lowest states are too close to rank with confidence.", "The gap depends on the order: in r²SCAN+rVV10 and on the same k-points, another state, with opposed spins and no net moment, has a gap that is 0.07 eV wider."]}, "run_times": {"this_property": ["r²SCAN+rVV10 single point, 14 runs (24 atoms, spin-polarised): from 72 s to 5.4 min (both of those: 24 k-points) on 16 vCPUs, summing to 32 min.", "UppASD, classical Heisenberg Monte Carlo temperature scan with the model's ground state and spin waves (1 spin and 1 coupling per cell, supercells of some thousands of spins): 18 s on 16 vCPUs (Intel Xeon).", "Together these used 8.6 vCPU-hours."]}}